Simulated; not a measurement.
{"formula": "La2Pd3InGe4", "space_group": "P-4m2", "property": "plasma frequency and Fermi velocity", "method": {"name": "r²SCAN", "program": "The DFT code and BoltzTraP2 26.3.1", "known_error": "In our tests on 28 metals, its plasma frequencies missed the measured ones by 13% in the median and were mostly too high, most of all in the magnets Fe and FeSn, at 1.7 and 2.6 times the measured."}, "notes": ["BoltzTraP2 interpolated the bands from 654 irreducible k-points. The sums over the Fermi surface are at 300 K, without spin–orbit coupling. The plasma frequency is Drude's, unscreened. All electrons are taken to have one mean free path λ, which isn't calculated. Correlations that make electrons heavier are left out."], "structure": {"cell": {"a": 4.358, "c": 10.717}, "sites": [["La", "2g", 0, 0.5, 0.2643], ["Pd", "1a", 0, 0, 0], ["Pd", "2g", 0, 0.5, 0.6193], ["In", "1b", 0.5, 0.5, 0], ["Ge", "1c", 0.5, 0.5, 0.5], ["Ge", "1d", 0, 0, 0.5], ["Ge", "2g", 0, 0.5, 0.8493]], "relaxed_in": "r²SCAN", "starting_structure": "a calculated one from the Alexandria database"}, "values": {"plasma_frequency_eV": 4.19, "rms_fermi_velocity_1e5_m_per_s": 6.39, "resistivity_times_mean_free_path_1e-16_ohm_m2": 18.9, "lowest_plasma_frequency_eV": 2.43, "highest_plasma_frequency_eV": 4.83, "resistivity_times_mean_free_path_along_best_axis_1e-16_ohm_m2": 14.7, "resistivity_times_mean_free_path_along_worst_axis_1e-16_ohm_m2": 43.9}, "ground_state": {"method": "r²SCAN", "program": "dft", "energy_above_hull_meV_per_atom": 20, "magnetic_order": "none"}, "notes_on_the_results": {"notes": ["The plasma frequency is 4.83 eV in the ab plane and 2.43 along c, with a root mean square of 4.19. On their own k-mesh, these sums have 0.33 states per eV and atom at the Fermi level.", "The resistivity times λ is 14.7 × 10⁻¹⁶ Ω m² in the ab plane and 43.9 along c, with a harmonic mean of 18.9."]}, "run_times": {"this_property": ["r²SCAN single point with band energies (10 atoms, 256 k-points, bands at 50 k-points): 29 s on 4 vCPUs (AMD EPYC).", "r²SCAN single point with band energies, 6 runs (10 atoms, 256 k-points): from 13 s (bands at 105 k-points) to 37 s (bands at 320 k-points) on 16 vCPUs (AMD EPYC), summing to 2.6 min.", "BoltzTraP2, band interpolation and Boltzmann transport, 4 runs (10 atoms, 5 bands): from 4 s (50 irreducible k-points) to 7 s (654 irreducible k-points) on 4 vCPUs (Intel Xeon), summing to 21 s.", "Together these used 45 vCPU-minutes."]}}